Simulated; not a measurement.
{"formula": "Bi4Ge3O12", "space_group": "I-43d", "property": "point defect", "of": {"defect": "Sb on Ge's site"}, "method": {"name": "DD-RSH-CAM supercell at one k-point, with the atoms held where r²SCAN left them after a search in PBEsol, and corrected for its size", "program": "VASP 6.6.1, with our DFT code for the band gap and the permittivities, and pydefect 0.10.1 for the correction", "known_error": "Seventeen donors' levels were 0.19 eV from measured ones on average, but the six deeper than 0.1 eV were 0.4 off and the worst 1.7."}, "notes": ["Charges from +1 to −1 were calculated, in a supercell of 76 atoms whose images lie 10.5 Å apart. There, at one k-point, VASP relaxed eight defect structures with PBEsol, and then, with r²SCAN, the best at each charge that the defect held. A relaxation stops, often at its first step in the second functional, once it is predicted to gain under 4 meV more in the first or 8 meV in the second, and that gain is counted. One that runs out of steps may have up to 50 meV left. The size correction (after Kumagai and Oba) uses a static permittivity of 15.5.", "Only the nearest neighbours are listed, so longer bonds may be left out.", "In our tests on nine oxides of Zn, Cd or main-group metals, DD-RSH-CAM's gap was always wider than the measured one, by 0.7 eV on average. So this gap may be too wide, and levels may lie nearer one edge or both than is given.", "The remaining notes are on the crystal's structure and ground state.", "With spin–orbit coupling a gap in r²SCAN is usually too narrow, so it needn't be nearer the real one than the gap without."], "caution": "Some of these results are doubtful; see the notes after them.", "values": {"host_band_gap_eV": 6.09, "stable_charges": [1, -1], "transition_levels": [{"charges": "+1/-1", "above_valence_band_eV": 3.6, "below_conduction_band_eV": 2.49}]}, "structure": {"cell": {"a": 10.543}, "sites": [["Bi", "16c", 0.0865, 0.0865, 0.0865], ["Ge", "12a", 0.375, 0, 0.25], ["O", "48e", 0.0383, 0.1238, 0.6804]], "relaxed_in": "r²SCAN", "starting_structure": "a measured one from the Crystallography Open Database"}, "ground_state": {"method": "r²SCAN", "program": "our DFT code", "energy_above_hull_meV_per_atom": 0, "magnetic_order": "none"}, "notes_on_the_results": {"notes": ["VASP then ran DD-RSH-CAM on three of the defect's structures and on the perfect cell, with the atoms held. Those are the states that were stable in r²SCAN or might become so, and the hybrid hasn't tested any other charge. The valence-band top is the perfect cell's highest level, moved by r²SCAN's step from its k-point to the true top, and the gap of 6.1 eV is DD-RSH-CAM's by our DFT code. These values leave out spin–orbit coupling, which narrows the ground state's gap by 0.47 eV. DD-RSH-CAM's share of exact exchange falls from 100% at short range to 24% at long range, which is the inverse of the crystal's electronic permittivity, and is half way between at 0.4 Å.", "As the Fermi level rises through the gap, the defect's charge goes from +1 to −1. (+1/−1) lies 3.60 eV above the valence-band top and 2.49 eV below the conduction-band bottom. It takes more than one electron at once (negative U), and there the charge 0 lies 0.54 eV higher.", "Counting from the valence-band top, the study from r²SCAN's energies, in HSE06's gap of 5.0 eV, has (+1/−1) at 2.56 eV. That puts (+1/−1) 2.39 eV below HSE06's conduction-band bottom.", "At a charge of +1, it has 4 O at 1.88 Å, where Ge had 4 O at 1.75 Å. At a charge of −1, it has 3 O at 1.96 Å, where Ge had 4 O at 1.75 Å, and lies 0.4 Å off the site, and one O atom has moved 1.4 Å away from the defect's site.", "At a charge of −1, DD-RSH-CAM leaves a force of 1.9 eV/Å, net of any in the perfect cell, on an atom, so that state might gain up to some tenths of an eV by relaxing.", "The remaining notes are on the crystal's structure and ground state.", "The ground state's band edges weren't searched for again with spin–orbit coupling, so its gap with that may be too wide.", "Without spin–orbit coupling, a wide gap in r²SCAN of an oxide of Bi is typically within about 10% of the measured edge of absorption."]}, "run_times": {"this_property": ["Our DFT code, r²SCAN DFPT permittivity and Born charges with their ground state (38 atoms, 3×3×3 k-mesh): 87 s on 16 vCPUs (AMD EPYC).", "Our DFT code, RPA@r²SCAN dielectric matrix at one q-point with its ground state (38 atoms, 1 k-point, 2,444 empty bands, 100 eV screening cutoff): 54 s on 16 vCPUs (AMD EPYC).", "Our DFT code, DD-RSH-CAM single point (38 atoms, 2×2×2 k-mesh): 47 s on 16 vCPUs (AMD EPYC).", "Our DFT code, DD-RSH-CAM's screened stand-in single point with band energies (38 atoms, 2×2×2 k-mesh, bands at 2 k-points): 94 s on 16 vCPUs (AMD EPYC).", "Our DFT code, HSE06 single point with band energies (38 atoms, 2×2×2 k-mesh, bands at 2 k-points): 2.6 min on 16 vCPUs (Intel Xeon).", "Our DFT code, r²SCAN single point with band energies (38 atoms, 32 k-points, bands at 4 k-points): 48 s on 4 vCPUs (Intel Xeon).", "Our DFT code, r²SCAN DFPT Γ-point phonons, permittivity and Born charges with their ground state (38 atoms, 3×3×3 k-mesh): 12 min on 16 vCPUs (Intel Xeon).", "pydefect, finite-size charge corrections, 9 runs: 2 to 3 s each on 4 vCPUs (Intel Xeon), summing to 19 s.", "Its runs, timed or not, include those on the perfect crystal, and the semilocal search for the defect's structures."]}}